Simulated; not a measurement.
{"property": "capture of carriers at a defect's level", "host": "β-Si₃N₄", "formula": "Si3N4", "space_group": "P6_3/m", "defect": "B on a site of Si next to C on a site of Si", "symbol": "B_Si–C_Si", "level": "(0/-1)", "method": "Every value is calculated by DFT, and not measured, in our plane-wave PAW DFT code. Each is under its method's name: the screened hybrid HSE06; DD-r²SCAN, which is r²SCAN with a share of 1/ε∞ = 0.248 of unscreened exact exchange; the middle-range hybrid HISS; or plain r²SCAN, whose gap is too narrow. The cell has 168 sites, on r²SCAN's lattice, with one mean-value k-point and smooth cutoffs centred on 480 eV (HSE06 and HISS) and 510 eV (DD-r²SCAN and r²SCAN). Each charge's start came from a search of many sites, shapes and spins in r²SCAN and HSE06, on an earlier build. HSE06 relaxed those starts. To find two states that a downhill path joins, one charge's structure is then given the other charge and relaxed. Each method relaxed both states at those spins, and followed each along the line through the minima, with closed shells kept unpolarised. Lower electronic states were searched for at both minima's structures, and not at the other points. The points take a looser SCF tolerance than the default, which moved a test's energy by under 0.2 meV. Where the carrier leaves its orbital on the defect, the difference of the two curves is extended as a straight line. Levels have Kumagai and Oba's correction (Phys. Rev. B 89, 195205), and count from that method's own band edges. The ions beyond the cell are added, as a second vibration that a point charge displaces, to the relaxation energies, Huang–Rhys factors, light, barriers and cross-sections. Cross-sections follow Alkauskas, Yan and Van de Walle (Phys. Rev. B 90, 075202), on each method's anharmonic curves. All take HSE06's electron–phonon coupling with the bands within 26 meV of the edge, uncorrected for the cell's charge, and a point charge's Sommerfeld factor at HSE06's harmonic mean mass. That analysis is by our own code. There is no spin–orbit coupling, dispersion term, vibrational entropy or narrowing of the gap by vibrations.", "lab_check": {"result": "This kind missed most of the marks that were set before it was compared with measurements. Only its levels passed. The figures are HSE06's, mostly for Si, Ge and GaN, and no gate oxide or silicon nitride was checked.", "levels": "Passed in HSE06 and DD-r²SCAN, and missed in the other two. 55 of 57 were found, and missed by 0.13 eV on average (10% of the gap), and by up to 0.67. DD-r²SCAN's missed by 0.13, HISS's by 0.18 and r²SCAN's by 0.28. Differences within a host missed by 0.14 eV, which is 90% of their mean size, though those over 0.2 eV had the right sign in 93% of pairs. The only three in oxides (Ga₂O₃ and ZnO) were all about 0.4 eV too shallow (34 to 71% of their depth). HSE06's gaps of GaN and AlN are 8% too narrow, and the other hybrids' 5 to 16% too wide. Oxides' gaps may be further off.", "relaxation_energies": "Missed. 20 were too large by 0.17 eV on average (53% of the measured mean), as an offset and not a factor, and the other hybrids' were larger still. In GaN about 0.07 eV of that comes from how the measured ones are defined. Changes within a host were good to 28%, and those over 0.1 eV had the right sign in 96% of pairs. Ten phonon energies were 37% too low, largely as they leave out the ions beyond the cell.", "light": "Missed. All 16 energies were too low, by 0.45 eV on average (17%; DD-r²SCAN's missed by 12% and HISS's by 11%) and by up to 1.3 in ZnO, though changes over 0.2 eV within a host all had the right sign. Ten widths in GaN were within 11% on average, but their order was unreliable.", "cross_sections": "Missed badly. 30 of 44 got a value. The 16 that release under three times their relaxation energy were off by a median factor of 10, and by up to 10⁵. The other 14 were off by a median factor of about 6,000, and by up to 10¹⁰ or more, nearly all too low, as were all 7 at attractive centres.", "barriers": "Missed. The cross-sections' own had a value for only 11, which missed by 0.02 eV on average, or as much as their size. Of the 16 classical barriers on the curves, 8 were under 0.1 eV, and the rest were 0.12 to 2.3 eV. So a high barrier or a small cross-section here doesn't show that the real capture is slow."}, "known_error": "A random sample, of 69 levels of 25 defects, was repeated in HSE06 in a cell about twice as large, at one k-point. In gaps over 2 eV the levels moved by 0.3% of the gap on average, the relaxation energies by 1.5% of their mean and the barriers by 5% of theirs. In narrower gaps those were 1.3%, 7% and 27%, the last mostly in a few cases. Cross-sections typically moved under twofold, but at worst by over 10⁵ (in Ge). By the later, fuller set of those repeats, about one in nine distances between the minima, and one in seven Huang–Rhys factors, moved by 10% or more. Searching 26 crossings in all coordinates changed their barriers by about 20% of their mean, and lowered 5 by over 0.1 eV. In a small cell, VASP's HSE06 repeated 172 sums of the two relaxation energies to 0.3% of their mean in the wider gaps, and to 0.5% in the narrower. In one more it ended in another electronic state, and was 55% higher. A barrier that rests on an extended curve is rough. Searching 61 defects again, with three times the random moves, found a lower state at 7 of their 183 stable charges (4%).", "definitions": "Q is the mass-weighted distance along the straight line from the higher charge's minimum (x = 0) to the lower's (x = 1). A charge's relaxation energy is its energy at the other's structure above its own minimum. Its phonon energy is from the cell's curvature along Q about that minimum, and its Huang–Rhys factor counts the phonons in its relaxation. A barrier on the curves is the least classical energy at which the two states meet, with the carrier at its band's edge. Tunnelling or a crossing off the line can make a real activation energy far lower, and a repulsive centre's field adds to it. Marcus's is (released − λ)²/4λ, for the mean relaxation energy λ, where the two are within twofold. A capture is inverted if it releases more than the final charge's relaxation energy. Light's energies are vertical ones, between the level and that band's edge. They're given where they lie in the gap and both charges keep the carrier on the defect, and don't show that it glows. A width is at half height, for a Gaussian. It takes one vibration along the line for all those in the cell, and so is narrower than they would give wherever soft and stiff ones both take part. A cross-section is for direct capture by many phonons alone, into one final structure, and is the coefficient over √(3kT/m), with the density-of-states mass. It leaves out capture through excited or hydrogen-like states, other vibrations, Auger capture and light, so a real one can be far larger. The carrier is taken to be in its band, though many oxides trap holes by themselves. A host's atom between the sites, with an empty site beside it, has sometimes just swung aside by about 1 Å, with its bonds whole. A small v is a vacancy.", "notes_with_values_in_HSE06_unless_they_name_another_method": ["Some of these results are doubtful; see the notes after them."], "band_gap_eV": {"HSE06": 5.77, "DD-r²SCAN": 6.95, "HISS": 6.62, "r²SCAN": 4.99}, "level_above_valence_band_eV": {"HSE06": 1.64, "DD-r²SCAN": 2.28, "HISS": 2.2, "r²SCAN": 1.08}, "distance_between_the_minima_u½Å": {"HSE06": 1.16, "DD-r²SCAN": 1.13, "HISS": 1.12, "r²SCAN": 1.14}, "longest_move_of_an_atom_Å": {"HSE06": 0.12, "DD-r²SCAN": 0.12, "HISS": 0.12, "r²SCAN": 0.11}, "part_of_each_relaxation_energy_from_ions_beyond_the_cell_eV": 0.21, "states": [{"charge": 0, "net_spin_μB": 1, "structure_in_HSE06": "One C lies 0.74 Å from a 4-fold site of Si, with 3 N at 1.34 to 1.43 Å. One B lies on a 4-fold site of Si, with 4 N at 1.56 to 1.81 Å. Those two atoms are 2.82 Å apart.", "relaxation_is_a_rough_one_from_an_extended_curve_in": "r²SCAN", "relaxation_energy_eV": {"HSE06": 0.87, "DD-r²SCAN": 0.95, "HISS": 0.99, "r²SCAN": 0.75}, "phonon_energy_meV": {"HSE06": 64, "DD-r²SCAN": 68, "HISS": 70, "r²SCAN": 61}, "Huang_Rhys_factor": {"HSE06": 12.0, "DD-r²SCAN": 12.0, "HISS": 13.0, "r²SCAN": 11.0}}, {"charge": -1, "net_spin_μB": 0, "structure_in_HSE06": "One C lies 0.68 Å from a 4-fold site of Si, with 3 N at 1.35 to 1.44 Å. One B lies on a 4-fold site of Si, with 4 N at 1.56 to 1.79 Å. Those two atoms are 2.81 Å apart.", "relaxation_energy_eV": {"HSE06": 0.95, "DD-r²SCAN": 1.01, "HISS": 1.04, "r²SCAN": 0.88}, "phonon_energy_meV": {"HSE06": 70, "DD-r²SCAN": 75, "HISS": 77, "r²SCAN": 68}, "Huang_Rhys_factor": {"HSE06": 12.0, "DD-r²SCAN": 12.0, "HISS": 12.0, "r²SCAN": 12.0}}], "electron_capture": {"reaction": "B_Si–C_Si(0) + e⁻ → B_Si–C_Si(-1)", "centre": "neutral", "energy_released_eV": {"HSE06": 4.13, "DD-r²SCAN": 4.67, "HISS": 4.43, "r²SCAN": 3.91}, "barrier_on_the_curves_eV": {"HSE06": "over 2.5", "DD-r²SCAN": "over 2.5", "HISS": "over 2.5"}, "Marcus's_barrier_eV": {"HSE06": "over 2.5", "DD-r²SCAN": "over 2.5", "HISS": "over 2.5", "r²SCAN": "over 2.5"}, "emitted_light_eV": {"HSE06": 3.18, "DD-r²SCAN": 3.66, "HISS": 3.39, "r²SCAN": 3.02}, "its_width_at_0_K_eV": {"HSE06": 0.66, "DD-r²SCAN": 0.68, "HISS": 0.7, "r²SCAN": 0.64}, "absorbed_light_that_frees_the_carrier_eV": {"HSE06": 5.0, "DD-r²SCAN": 5.61, "HISS": 5.42}, "doubts_on_the_cross_section": "In HSE06 the capture releases over three times its relaxation energy, where one vibration gives far too little, and other routes usually take over. The coupling along the line is very weak, as it is where symmetry forbids it, so other vibrations, or a band just past the edge, may carry the capture.", "direct_multiphonon_cross_section_at_300_K_cm²": {"HSE06": "under 1e-24", "DD-r²SCAN": "under 1e-24", "HISS": "under 1e-24", "r²SCAN": "under 1e-24"}, "in_HSE06": {"coupling_eV_per_u½Å": 0.0024, "coupling_taken_at": "B_Si–C_Si(-1)", "Sommerfeld_factor_at_300_K": 1.0}}, "hole_capture": {"reaction": "B_Si–C_Si(-1) + h⁺ → B_Si–C_Si(0)", "centre": "attractive", "energy_released_eV": {"HSE06": 1.64, "DD-r²SCAN": 2.28, "HISS": 2.2, "r²SCAN": 1.08}, "barrier_rests_on_an_extended_curve_in": "HSE06, DD-r²SCAN, HISS and r²SCAN", "barrier_on_the_curves_eV": {"r²SCAN": 0.04}, "Marcus's_barrier_eV": {"HSE06": 0.15, "DD-r²SCAN": 0.44, "HISS": 0.35, "r²SCAN": 0.02}, "emitted_light_eV": {"HSE06": 0.77, "DD-r²SCAN": 1.34, "HISS": 1.21}, "its_width_at_0_K_eV": {"HSE06": 0.6, "DD-r²SCAN": 0.65, "HISS": 0.67}, "absorbed_light_that_frees_the_carrier_eV": {"HSE06": 2.59, "DD-r²SCAN": 3.29, "HISS": 3.23, "r²SCAN": 1.96}, "doubts_on_the_cross_section": "A value over 4.2e-14 cm² passes what s-wave scattering allows at 300 K, so it only shows that the capture is very fast.", "direct_multiphonon_cross_section_at_300_K_cm²": {"HSE06": 1.5e-14, "DD-r²SCAN": 1.4e-16, "HISS": 7e-16, "r²SCAN": 1.5e-13}, "its_range_among_the_hybrids_in_decades": 2.0, "in_HSE06": {"coupling_eV_per_u½Å": 0.07, "coupling_taken_at": "B_Si–C_Si(0)", "Sommerfeld_factor_at_300_K": 21.0, "coefficient_at_300_K_cm³_per_s": 1.7e-07, "cross_section_cm²": {"150 K": 2.5e-14, "450 K": 1.3e-14}, "its_activation_energy_near_300_K_eV": -0.01}}, "agreement_between_methods": {"the_level_lies": {"in the gap's lower half": "HSE06, DD-r²SCAN, HISS and r²SCAN"}, "the_lower_barrier_on_the_curves_is": {"the hole's": "HSE06, DD-r²SCAN, HISS and r²SCAN"}, "the_electron's_capture_is": {"inverted": "HSE06, DD-r²SCAN, HISS and r²SCAN"}, "the_hole's_capture_is": {"inverted": "HSE06, DD-r²SCAN, HISS and r²SCAN"}, "range_of_λ_among_the_hybrids_as_percent_of_its_mean": 10}, "atoms_in_HSE06": {"orbital_that_takes_the_carrier": "By Löwdin's projections at x = 0.5 and one k-point, which can make like atoms differ, it has 68% on N7 (mostly p), 6% on N8 (mostly p) and 6% on N9 (mostly p), and 3% on the half of the atoms that is furthest from the defect.", "bonds_and_near_distances_that_change_most_Å_from_0_to_-1": ["Si2–N7 1.720 → 1.630", "Si1–N7 1.721 → 1.632", "Si1–N13 1.727 → 1.763", "Si2–N12 1.734 → 1.770", "Si2–N11 1.731 → 1.766", "Si1–N10 1.732 → 1.766"], "columns": "atom | place at x = 0, in Å from the defect's middle | move to x = 1, in Å | moments at x = 0 and 1, in μB | Bader charges likewise", "nearest_atoms": ["C1 | 0.80 0.89 0.75 | 0.05 -0.03 0.00 | 0.00 0.00 | 1.43 1.42", "B1 | -0.80 -0.89 -0.75 | 0.01 0.01 0.01 | 0.00 0.00 | 2.25 2.24", "N1 | 0.03 -0.20 0.71 | 0.00 -0.01 -0.01 | 0.00 0.00 | -1.70 -1.70", "N2 | 1.20 1.51 -0.45 | 0.02 -0.01 -0.01 | 0.00 0.00 | -1.84 -1.84", "N3 | 1.19 1.50 1.99 | 0.01 -0.01 0.01 | 0.00 0.00 | -1.84 -1.84", "N4 | -0.02 -0.46 -2.02 | 0.01 0.00 0.00 | 0.00 0.00 | -2.34 -2.35", "N5 | -0.91 -2.46 -0.64 | 0.00 0.00 0.00 | 0.00 0.00 | -2.32 -2.32", "N6 | -2.24 -0.25 -0.69 | 0.00 0.00 0.00 | 0.00 0.00 | -2.33 -2.33", "N7 | 2.96 -0.51 0.78 | -0.03 0.03 0.00 | 0.67 0.00 | -1.69 -2.28", "Si1 | 2.70 -2.21 0.77 | 0.00 0.12 0.00 | 0.05 0.00 | 3.19 3.18", "N8 | 2.83 -0.41 -1.99 | 0.00 0.00 -0.11 | 0.06 0.00 | -2.34 -2.38", "N9 | 2.85 -0.41 3.54 | 0.00 0.00 0.11 | 0.06 0.00 | -2.35 -2.38", "Si2 | 4.50 0.25 0.78 | -0.09 -0.04 0.00 | 0.05 0.00 | 3.19 3.18", "N10 | 1.85 -2.66 2.21 | 0.00 0.01 0.00 | 0.01 0.00 | -2.39 -2.40", "N11 | 5.32 -0.19 -0.68 | 0.00 0.01 0.00 | 0.01 0.00 | -2.39 -2.40", "N12 | 5.33 -0.18 2.24 | 0.00 0.01 0.00 | 0.01 0.00 | -2.39 -2.40", "N13 | 4.26 -2.95 0.77 | -0.01 0.01 0.00 | 0.00 0.00 | -2.40 -2.40"]}, "curves_in_HSE06": {"columns": "x | Q in u½Å | the cell's energy in eV above its own minimum, of B_Si–C_Si(0) | of B_Si–C_Si(-1). Brackets mark a point that the curve leaves out, as one charge's electrons are changing their state there or before it, and a dash one that wasn't obtained.", "points": ["-2.08 | -2.40 | 2.587 | 6.153", "-1.50 | -1.74 | 1.390 | 4.233", "-0.97 | -1.12 | 0.592 | 2.714", "-0.46 | -0.53 | 0.136 | 1.542", "0.00 | 0.00 | 0.000 | 0.744", "0.25 | 0.29 | 0.041 | 0.425", "0.50 | 0.58 | 0.166 | 0.192", "0.75 | 0.87 | 0.374 | 0.049", "1.00 | 1.16 | 0.665 | 0.000", "1.43 | 1.65 | (1.315) | 0.147", "1.85 | 2.14 | (1.956) | 0.611", "2.28 | 2.64 | – | 1.412", "2.71 | 3.14 | – | 2.614"]}, "host_crystal": {"primitive_cell_Å": ["0.0000 0.0000 -2.9061", "3.8027 -6.5865 0.0000", "-7.6055 0.0000 0.0000"], "supercell_matrix": [[0, 2, 1], [0, 1, -1], [-4, -1, 0]], "nearest_image_Å": 13.2, "means_over_directions_in_r²SCAN": {"optical_permittivity": 4.02, "static_permittivity": 7.75, "mean_longitudinal_optical_phonon_meV": 130}, "masses_of_one_band_and_valley_in_HSE06": {"electron": {"density_of_states": 0.71, "harmonic_mean": 0.47}, "hole": {"density_of_states": 1.0, "harmonic_mean": 0.96}}}, "notes_on_the_results": {"notes_with_values_in_HSE06_unless_they_name_another_method": ["This B_Si–C_Si(-1) lies 0.23 eV above the lowest that was found at that charge, and so is metastable. The level between the two charges' lowest states is at 1.41 eV from the valence band's edge.", "In the search for starts this pair at -1 lay above its separated parts at every Fermi level, so there it isn't bound, and would last only while they can't move."]}, "run_times": ["HSE06 relaxation and search for lower electronic states in our DFT code, 4 runs (168 atoms): 18 to 30 s each on one H100.", "HSE06 in our DFT code: both charges' relaxations, the points of both curves, and the searches for lower electronic states (168 atoms): 116 s on one H100.", "HSE06 relaxation of the perfect supercell, and band edges in the primitive cell, in our DFT code (168 atoms): 27 s on one H200.", "HSE06 electron–phonon couplings with the band edges in our DFT code (168 atoms): 103 s on one H100.", "DD-r²SCAN in our DFT code: both charges' relaxations, the points of both curves, and the searches for lower electronic states (168 atoms): 253 s on one H100.", "DD-r²SCAN relaxation of the perfect supercell, and band edges in the primitive cell, in our DFT code (168 atoms): 17 s on one H200.", "HISS in our DFT code: both charges' relaxations, the points of both curves, and the searches for lower electronic states (168 atoms): 194 s on one H100.", "HISS relaxation of the perfect supercell, and band edges in the primitive cell, in our DFT code (168 atoms): 37 s on one H200.", "r²SCAN in our DFT code: both charges' relaxations, the points of both curves, and the searches for lower electronic states (168 atoms): 556 s on 32 vCPUs (AMD EPYC 9755).", "r²SCAN relaxation of the perfect supercell, and band edges in the primitive cell, in our DFT code (168 atoms): 12 s on 32 vCPUs (AMD EPYC)."]}